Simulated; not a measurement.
{"formula": "Ba2CuZrS5", "space_group": "Cmc2_1", "property": "Bader charges", "method": {"name": "r²SCAN+rVV10, with Bader's analysis of the density", "program": "our DFT code", "known_error": "In our tests on over 100 crystals, our DFT code's and VASP's mean charges of an element differed by 0.01 e in the median, and by about 0.3 e at most, in perchlorates, where our DFT code's match a calculation with all the electrons."}, "notes": ["Sites are numbered by element in the order of the structure's list, and are given only where an element's atoms differ by 0.05 e or more.", "A Bader charge is not an oxidation state: in a salt it's usually smaller, and in an alloy it also counts how the atoms share the space.", "Our own script averages the atoms' charges, and gives any maximum of the density on a bond between two like atoms of a non-metal or metalloid to those atoms.", "Electrons between the atoms, as in an electride, count as an atom's unless the density has a maximum there."], "structure": {"cell": {"a": 3.931, "b": 17.693, "c": 12.56}, "sites": [["Ba", "4a", 0, 0.1195, 0], ["Ba", "4a", 0, 0.1256, 0.3666], ["Cu", "4a", 0, 0.4434, 0.2564], ["Zr", "4a", 0, 0.1979, 0.6766], ["S", "4a", 0, 0.0476, 0.6688], ["S", "4a", 0, 0.3004, 0.0407], ["S", "4a", 0, 0.3073, 0.3157], ["S", "4a", 0, 0.3385, 0.6815], ["S", "4a", 0, 0.4992, 0.4151]], "relaxed_in": "r²SCAN+rVV10", "starting_structure": "a calculated one from the Alexandria database"}, "values": {"mean_charges_e": {"Ba": 1.47, "Cu": 0.59, "Zr": 2.2, "S": -1.15}, "charges_of_unlike_sites_e": {"S1": -0.92, "S2": -1.24, "S3": -1.23, "S4": -1.26, "S5": -1.08}, "mean_basin_volumes_Å3": {"Ba": 25.1, "Cu": 13.3, "Zr": 12.8, "S": 28.4}}, "ground_state": {"method": "r²SCAN+rVV10", "program": "our DFT code", "energy_above_hull_meV_per_atom": 67, "magnetic_order": "none"}, "run_times": {"this_property": ["Our DFT code, r²SCAN+rVV10 single point with Bader charges (18 atoms, 240 k-points): 36 s on 16 vCPUs (AMD EPYC)."]}}